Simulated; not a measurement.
{"formula": "Ba2LaRuO6", "space_group": "C2/m", "property": "surface energy and band edges", "of": {"face": "(1 1 -1)", "terminations": ["O, with 2 Ba at 0.20 Å beneath it as cut", "O, with LaRuO2 at 0.22 Å beneath it as cut"]}, "method": {"name": "r²SCAN on a slab", "program": "dft", "known_error": "Magnets with a gap are untested, and on ten faces of other crystals ionisation energies were on average 0.8 eV too low in r²SCAN and 0.4 eV off in HSE06, and up to 1.7 and 1.1 too low."}, "notes": ["The slab was started in the crystal's magnetic order, and no other was tried at the face.", "The band edges are the crystal's own, and leave out the face's states in the gap, which either side may hold.", "The moments are sizes, for each element's outermost atoms, however deep those lie. Each is within a sphere whose radius is about 0.4 of its atom's shortest bond, so a change in that bond at the face changes the value by that alone.", "The cut breaks 21.9 Ba–O (2.76 to 3.35 Å), 2.7 La–O (2.35 Å) and 2.7 Ru–O (1.96 Å) bonds per nm², for the two new faces together.", "The slab's two sides differ, so its energy and stress are their means, and any pair of numbers is in the order of the terminations.", "The slab's atoms weren't shaken in DFT, so any distortion that orders the orbitals at the face may have been missed. In our tests with a U on six faces whose ions have a choice of orbitals, shaking lowered two surface energies, by 12 and 23%.", "The slab is bare and stoichiometric. A learned potential (PET-OMat) chose its cut and starting positions, from which r²SCAN relaxed it, with its middle held. A reconstruction may have been missed.", "The remaining notes are on the crystal's structure and ground state.", "r²SCAN can choose the wrong magnetic order, or give one to a crystal that really has none."], "caution": "The crystal's structure or ground state is in some doubt; see the notes after the results.", "values": {"mean_surface_energy_J_per_m2": 0.92, "ionisation_energy_eV": [3.4, 4.27], "electron_affinity_eV": [2.24, 3.12], "filled_surface_states_above_valence_top_eV": 0.26, "mean_tensile_surface_stress_averaged_over_directions_N_per_m": 1.0, "outer_atoms_move_out_from_slab_middle_A": [{"O": -0.07}, {"O": -0.25}], "moment_within_spheres_of_topmost_atoms_μB": [{"Ru": 1.58}, {"Ru": 1.37}], "their_moment_within_spheres_in_the_crystal_μB": [{"Ru": 1.61}, {"Ru": 1.61}]}, "structure": {"cell": {"a": 10.446, "b": 6.027, "c": 6.098, "beta": 125.24}, "sites": [["Ba", "4i", 0.2477, 0, 0.7443], ["La", "2a", 0, 0, 0], ["Ru", "2d", 0, 0.5, 0.5], ["O", "4i", 0.2738, 0, 0.2219], ["O", "8j", 0.0278, 0.2709, 0.3029]], "relaxed_in": "r²SCAN", "starting_structure": "a measured one from the Crystallography Open Database", "slab": {"atoms": 100, "thickness_A": 21.4, "surface_cell": {"a": 8.53, "b": 8.57, "gamma": 90.3}}}, "ground_state": {"method": "r²SCAN", "program": "dft", "energy_above_hull_meV_per_atom": 0, "magnetic_order": "antiferromagnetic"}, "notes_on_the_results": {"notes": ["A calculation of the band edges in HSE06 failed.", "The remaining notes are on the crystal's structure and ground state.", "The crystal's relaxation began in space group P-1 with 10 atoms in the primitive cell, and ended within 0.03 Å of the higher symmetry of space group C2/m.", "Without a U, the gap in r²SCAN of a compound with moments on an open d shell can be several times too narrow.", "The ground state leaves out spin–orbit coupling, which is strong on Ru, and can change or remove the moments, and with them the order and any gap."]}, "run_times": {"this_property": ["The learned potential PET-OMat, first guess at the structure, which DFT may not use (20 atoms): 8 s on 4 vCPUs (Intel Xeon).", "The learned potential PET-OMat, screening and relaxations of candidate slabs, 3 runs (at most 96 atoms): from 79 s (1 face) to 5.4 min (12 faces) on 16 vCPUs (Intel Xeon), summing to 8.2 min.", "r²SCAN single point, 17 runs (spin-polarised): from 8 s (20 atoms, 40 k-points) to 5.6 min (100 atoms, 16 k-points, cell with vacuum) on 16 vCPUs (AMD EPYC), summing to 24 min.", "r²SCAN relaxation in a fixed cell, 6 runs (spin-polarised, cell with vacuum): from 48 s (60 atoms, 4 k-points, 5 steps) to 3.9 min (100 atoms, 4 k-points, 7 steps) on 16 vCPUs (AMD EPYC), summing to 14 min.", "r²SCAN single point with band energies, 4 runs (spin-polarised): from 10 s (20 atoms, 24 k-points, bands at 1 k-point) to 7.9 min (100 atoms, 16 k-points, bands at 20 k-points, cell with vacuum) on 16 vCPUs (AMD EPYC), summing to 20 min.", "HSE06 single point with band energies (20 atoms, 24 k-points, bands at 3 k-points, spin-polarised): 53 s on 16 vCPUs (AMD EPYC).", "HSE06 single point, unfinished, 2 runs (60 atoms, spin-polarised, cell with vacuum): 5.0 h (4 k-points) and 5.0 h (6 k-points) on 16 vCPUs (AMD EPYC).", "HSE06 single point (40 atoms, 9 k-points, spin-polarised, cell with vacuum): 45 min on 16 vCPUs (AMD EPYC).", "Together these used 190 vCPU-hours.", "These runs were for 3 cuts of its faces together."]}}